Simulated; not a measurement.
{"series": "Capture at the levels of Au_Si–Ga_Si in silicon", "what_changes": "the charge", "about": "These values are gathered from the members' own records, and the series may have further members that aren't given here. A pair of members is compared in the methods that have both. The methods disagree on it if two put it in opposite orders, each by more than any stated margin, and it's otherwise too close to tell if one is within that margin. Signs are counted likewise. A percentage is null where the mean size is within the margin. Agreement between methods doesn't show that they're right.", "quantities": [{"quantity": "the level above the valence band, in eV", "methods_and_checks": ["DFT, in supercells of 120 to 224 sites, with the screened hybrid HSE06, r²SCAN with 1/ε∞ of exact exchange (DD-r²SCAN), the middle-range hybrid HISS and plain r²SCAN. Each has its own band edges and its own curves, along the line between the two charges' minima. A small v is a vacancy. HSE06's levels passed their lab check, missing 55 measured ones, mostly in Si, Ge and GaN, by 0.13 eV on average (10% of the gap), while HISS's and r²SCAN's failed it. HSE06's differences within a host missed by 0.14 eV, nearly their own mean size, its only three in oxides were about 0.4 eV too shallow, and no gate oxide or silicon nitride was checked."], "members": [{"member": "(+1/0)", "note": "Its own record has further notes.", "HSE06": 0.19, "DD-r²SCAN": 0.18, "HISS": 0.24}, {"member": "(0/-1)", "note": "Its own record has further notes.", "HSE06": 0.66, "DD-r²SCAN": 0.67, "HISS": 0.83, "r²SCAN": 0.5}, {"member": "(-1/-2)", "note": "It's outside the gap in r²SCAN.", "HSE06": 1.1, "DD-r²SCAN": 1.11, "HISS": 1.31, "r²SCAN": 0.91}]}, {"quantity": "the mean of the two charges' relaxation energies, in eV", "methods_and_checks": ["DFT, in supercells of 120 to 224 sites, with the screened hybrid HSE06, r²SCAN with 1/ε∞ of exact exchange (DD-r²SCAN), the middle-range hybrid HISS and plain r²SCAN. Each has its own band edges and its own curves, along the line between the two charges' minima. A small v is a vacancy. These missed their lab check: 20 in HSE06, mostly in GaN, were too large by 0.17 eV on average (53% of their mean), as an offset and not a factor, though changes within a host were good to 28%."], "members": [{"member": "(+1/0)", "note": "Its own record has further notes.", "HSE06": 0.08, "DD-r²SCAN": 0.07, "HISS": 0.11, "r²SCAN": 0.03}, {"member": "(0/-1)", "note": "Its own record has further notes.", "HSE06": 0.15, "DD-r²SCAN": 0.14, "HISS": 0.17, "r²SCAN": 0.11}, {"member": "(-1/-2)", "HSE06": 0.14, "DD-r²SCAN": 0.13, "HISS": 0.15}]}, {"quantity": "the classical barrier to capturing an electron, in eV, where the level is in the gap and the curves give one under 2.5"}, {"quantity": "the classical barrier to capturing a hole, in eV, where the level is in the gap and the curves give one under 2.5"}]}